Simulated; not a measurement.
{"film": "silicon-rich hydrogenated amorphous silicon nitride (SiN:H) with 13% H", "guest": "Y", "method": "Plane-wave PAW DFT in our DFT code, at Γ, in fixed periodic cells with one added atom of the guest. Many starts were proposed by a learned potential, and r²SCAN found every structure here, with a cutoff of 330 eV, coarse grids and a held total spin. Energies are single points at those structures, with a free spin and the program's search for lower electronic states, in r²SCAN, r²SCAN+rVV10 and PBEsol at 570 eV, and in HSE06 and DD-PBE0 at 510 eV. (The cutoffs are smooth, and the program's warnings quote their upper ends, 10% higher.) Another method may prefer another site, spin or path than r²SCAN's. DD-PBE0 is PBE0 with 1/ε∞ of exact exchange, here 0.25. A full shell with a wide gap was tested for a magnetic state only in r²SCAN. There is no spin–orbit coupling, and no thermal or zero-point term. A cell's highest filled and lowest empty Kohn–Sham levels are given where they lie at the guest, shifted for its images, which can put them outside the gap.", "cells": "The film is modelled by 5 periodic cells, with no surface, which were chosen from 12 for a low energy and a wide gap. Each was built from chosen groups, with no dangling bond, by Wooten, Winer and Weaire's bond switching on our own rough springs, at a chosen 2.6 g/cm³, so its chemistry is assumed, and a deposited film has more defects. The learned potential PET-MAD-S 1.6 then relaxed each, with or without a brief anneal, and kept whichever of 50 or more local disturbances lowered it, and r²SCAN+rVV10 relaxed it to zero stress. This record uses 2 of them.", "check_against_measurements": "We found no measured energy of solution or charge level to check these against. Ten ions' bonds in silica, two silicate glasses and As₂Se₃ were a mean of 3.7% from those in X-ray absorption, and mostly too long, which missed our mark of 3%. The measured ions have compensating charges nearby, which these lack, and six are in a glass of another composition.", "known_errors": "Cells scatter by a median 0.14 eV, and in 10 trials another seed's first search moved the stablest energy by a mean of 0.15 eV (each about 6% of a typical one), and at worst by 0.65 eV. In cells four times as large, 9 energies at charge +1 moved by a mean of 0.02 eV (about 1%), 16 at +2 by 0.10 eV (2%), and 10 at higher charges by 0.25 eV (5%), and at worst by 0.53 eV. About a tenth of charged sites have a potential that is centred away from the guest, and can be further off. VASP's r²SCAN, at the same structures, differed from 21 energies of solution by a mean of 0.04 eV (1.5%). A search twice as hard found a site over 0.1 eV lower for 16 of 81 charges, and ended that much higher for 3. Real films have rarer and deeper sites, and other defects, than a few small cells do, and their density may differ.", "film_alone": {"atoms_in_a_cell": {"Si": 52, "N": 56, "H": 16}, "density_g_per_cm3": 2.63, "r²SCAN_permittivity_at_Γ_as_a_median_of_three_cells": {"static": 7.06, "optical": 4.07}, "gap_at_Γ_eV": {"r²SCAN": 2.62, "r²SCAN+rVV10": 2.59, "PBEsol": 2.21, "HSE06": 3.29, "DD-PBE0": 4.03}, "flaws_summed_over_these_cells": {"Si with 3 bonds": 2}}, "definitions": "An energy of solution is that of moving one atom from its own crystal (hcp Y, relaxed in each semilocal method on a dense mesh), or from the vacuum, to the lowest site found in a cell. Any electrons go to or from the middle of that method's gap. A real contact sets another Fermi level, and each eV higher adds the charge × 1 eV, so a negative energy needn't mean that the metal dissolves. A charge is the whole cell's, and needn't be the guest's oxidation state. Its images are corrected by Kumagai and Oba's scheme. Charges from 0 to +3 were tried. A learned potential relaxed over 100 starts in a cell, in its voids and its bonds, and at each charge r²SCAN relaxed the lowest few and some others. The guest replaces no atom, so a slow reaction with the film could end lower. A charge has values only if r²SCAN leaves no loose electron, hole or spin in the film in at least half of the cells, though the film's own bonds may take up or give a pair of electrons. A level under 0 or over the gap lies in a band. Two of the film's atoms count as bonded up to 0.33 Å over their covalent radii's sum, unless both are Si, Ge, B or P and they share two or more N, O or C neighbours. A bond is listed as broken or made only if their distance also changes by over 0.5 Å, and a metal's contacts with metals, Si or Ge aren't listed.", "stablest_charge_at_mid-gap": {"r²SCAN": "+1", "r²SCAN+rVV10": "+1", "PBEsol": "+1", "HSE06": "+1", "DD-PBE0": "+1"}, "its_mean_energy_of_solution_eV": {"from_its_crystal": {"r²SCAN": -1.31, "r²SCAN+rVV10": -1.54, "PBEsol": -1.28}, "from_the_free_atom": {"r²SCAN": -5.42, "r²SCAN+rVV10": -5.88, "PBEsol": -5.89, "HSE06": -5.14, "DD-PBE0": -5.17}}, "references'_moments_μB": {"the_free_atom": 1.0, "an_atom_of_its_crystal": {"r²SCAN": 0.7, "r²SCAN+rVV10": 0.6, "PBEsol": 0.0}}, "mean_charge_levels_over_the_valence_edge_eV": {"r²SCAN": {"+3/+1": 0.04}, "r²SCAN+rVV10": {"+3/+1": 0.04}, "PBEsol": {"+3/+1": 0.02}, "HSE06": {"+3/+1": 0.51}, "DD-PBE0": {"+3/+1": 0.87}}, "methods_agree_on": {"the_stablest_charge": true, "the_sign_from_its_crystal": true, "the_sign_from_the_free_atom": true}, "by_charge": {"+1": {"mean_from_its_crystal_eV": {"r²SCAN": -1.31, "r²SCAN+rVV10": -1.54, "PBEsol": -1.28}, "mean_from_the_free_atom_eV": {"r²SCAN": -5.42, "r²SCAN+rVV10": -5.88, "PBEsol": -5.89, "HSE06": -5.14, "DD-PBE0": -5.17}, "r²SCAN_lowest_sites": {"cell 1": {"from_its_crystal_eV": -1.7, "charge_correction_in_that_eV": 0.28, "film's_bonds_changed": {"broken": {"Si–N": 2, "Si–H": 1}, "made": {"Si–Si": 1, "Si–H": 1}}, "neighbours_Å": "N 2.23, N 2.27, H 2.30, N 2.66, N 2.73", "cell's_moment_μB": 0, "atoms_within_3.6_Å_of_the_guest_xyz": "N 1.73 -1.34 -0.42; N -1.28 -1.18 -1.45; H 1.51 0.10 1.73; N -1.04 0.97 2.25; N 1.78 2.05 0.29; H -0.15 0.84 2.74; N 0.76 -1.88 2.12; H -2.03 1.93 -0.99; Si 2.02 -2.27 0.94; Si 2.42 1.24 1.68; Si -0.68 -1.27 -3.04; N 0.42 1.75 -2.85; N -2.19 -1.55 2.15; Si 2.32 -1.71 -1.97; H -0.50 1.49 -3.20"}, "cell 2": {"from_its_crystal_eV": -0.92, "charge_correction_in_that_eV": 0.31, "film's_bonds_changed": {"broken": {"N–H": 1}}, "neighbours_Å": "H 1.97, N 2.13, N 2.40, N 2.68, N 2.70, N 2.92", "cell's_moment_μB": 0, "atoms_within_3.6_Å_of_the_guest_xyz": "H -0.88 -0.41 1.72; N 0.89 1.92 -0.26; N -1.31 -0.25 -1.99; N -2.04 1.56 0.78; N -0.98 -2.46 -0.49; Si -0.68 -1.87 -2.11; N 1.04 -1.66 -2.16; Si -2.67 -0.03 1.40; N 0.80 1.16 -2.80; H 2.94 -1.01 0.46; Si 0.97 2.83 1.15; Si 1.15 2.52 -1.79; Si -2.65 -2.01 0.00; N 1.87 1.75 2.15; H 0.29 -0.28 3.32; Si 1.81 -0.24 -2.90; H 2.67 1.31 1.72; Si -0.74 0.76 -3.34; Si -1.29 2.68 1.94"}}}, "+3": {"mean_from_its_crystal_eV": {"r²SCAN": 1.23, "r²SCAN+rVV10": 0.96, "PBEsol": 0.9}, "mean_from_the_free_atom_eV": {"r²SCAN": -2.88, "r²SCAN+rVV10": -3.37, "PBEsol": -3.71, "HSE06": -2.87, "DD-PBE0": -2.89}, "r²SCAN_lowest_sites": {"cell 1": {"from_its_crystal_eV": 0.93, "charge_correction_in_that_eV": 2.26, "film's_bonds_changed": "none", "neighbours_Å": "H 2.35, N 2.54, N 2.57, N 2.60, N 2.61, N 2.67, N 2.69, N 2.87, N 2.96", "cell's_moment_μB": 0, "lowest_empty_level": {"over_the_film's_valence_edge_eV": 0.81, "share_on_the_guest": 0.45}, "atoms_within_3.6_Å_of_the_guest_xyz": "H -1.44 1.45 -1.16; N -1.56 -1.24 -1.58; N 0.76 -2.40 -0.54; N 0.59 -1.03 2.31; N 2.53 0.05 0.67; N 0.53 1.61 2.07; N 0.80 -0.59 -2.50; N -1.53 -2.23 0.95; Si 2.07 1.69 1.12; Si -0.96 -2.66 -0.65; N 1.55 2.50 -0.38; Si 1.60 -2.08 -2.01; Si -0.84 -0.83 -3.12; Si 2.37 -1.13 2.07; Si -0.44 -2.47 2.31; Si 0.50 0.38 3.47"}, "cell 2": {"from_its_crystal_eV": 1.53, "charge_correction_in_that_eV": 2.25, "film's_bonds_changed": "none", "neighbours_Å": "H 2.29, N 2.42, N 2.47, N 2.52, N 2.60, N 2.71, N 2.72, N 3.03", "cell's_moment_μB": 0, "lowest_empty_level": {"over_the_film's_valence_edge_eV": 0.7, "share_on_the_guest": 0.34}, "atoms_within_3.6_Å_of_the_guest_xyz": "H -2.19 -0.32 -0.60; N 0.97 -1.13 -1.91; N 0.63 -0.06 2.39; N 0.08 2.18 1.26; N -1.35 -1.64 1.49; N -0.40 2.38 -1.25; N 2.24 -1.45 0.53; Si -1.14 -0.43 2.72; Si 1.52 -2.47 -0.78; N 0.01 -3.03 -0.17; Si -2.24 -0.02 -2.10; Si 1.35 1.61 2.27; Si -0.48 -1.38 -2.84; Si 1.75 -1.47 2.35; H 2.60 2.00 0.35; N -2.26 0.84 2.26; Si 0.50 3.28 -0.02; Si -1.59 2.40 1.85; N 2.74 1.69 1.31; Si 2.03 -0.05 -2.84; Si -0.40 -3.15 1.52"}}}}, "charges_with_no_value": {"0": "In r²SCAN an electron lies in the film, away from the guest, in most or all of the cells.", "+2": "In r²SCAN a hole lies in the film, or in a new bond between its anions, in most or all of the cells."}, "run_times": ["the guest's starting places, by geometry alone, 2 runs: 24 s each on 4 vCPUs (Intel Xeon).", "relaxations with a learned potential, and not DFT, 16 runs (125 atoms): 6 to 29 s each on one shared H100.", "relaxations at each charge, in r²SCAN at the searches' cutoff, in our DFT code, 2 runs (125 atoms): 81 to 126 s each on one H100.", "single points in r²SCAN, then r²SCAN+rVV10, then PBEsol, with the search for lower states, in our DFT code, 10 runs (124 to 125 atoms): 68 to 358 s each on 8 vCPUs (AMD EPYC, AMD EPYC 9755, Intel Xeon).", "single points in HSE06, then DD-PBE0, with the search for lower states, in our DFT code, 2 runs (124 atoms): 13 to 14 s each on one H200.", "relaxations at each charge, in r²SCAN at the searches' cutoff, in our DFT code (125 atoms): 446 s on 4 vCPUs (AMD EPYC 9755).", "single points in HSE06, then DD-PBE0, with the search for lower states, in our DFT code, 8 runs (125 atoms): 14 to 27 s each on one H100.", "relaxations of the film with the guest taken out, in r²SCAN at the searches' cutoff, in our DFT code, 2 runs (124 atoms): 325 to 1,058 s each on 4 vCPUs (AMD EPYC 9755, Intel Xeon).", "single points in r²SCAN, with the search for lower states, in our DFT code, 2 runs (124 atoms): 125 to 155 s each on 8 vCPUs (AMD EPYC 9755, Intel Xeon).", "the free atom in r²SCAN, in our DFT code (1 atoms): 145 s on 8 vCPUs (AMD EPYC).", "the free atom in r²SCAN+rVV10, in our DFT code (1 atoms): 207 s on 8 vCPUs (AMD EPYC).", "the free atom in PBEsol, in our DFT code (1 atoms): 84 s on 8 vCPUs (AMD EPYC).", "the free atom in HSE06, in our DFT code (1 atoms): 171 s on 8 vCPUs (AMD EPYC).", "the free atom in DD-PBE0, in our DFT code (1 atoms): 165 s on 8 vCPUs (AMD EPYC).", "the guest's own crystal, relaxed in r²SCAN, in our DFT code (2 atoms): 64 s on 8 vCPUs (AMD EPYC).", "the guest's own crystal, relaxed in r²SCAN+rVV10, in our DFT code (2 atoms): 63 s on 8 vCPUs (AMD EPYC).", "the guest's own crystal, relaxed in PBEsol, in our DFT code (2 atoms): 26 s on 8 vCPUs (AMD EPYC)."]}